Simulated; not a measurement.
{"formula": "Pb3BiV3O12", "space_group": "Cc", "property": "relaxed structure and ground state", "method": {"name": "BEEF-vdW", "program": "VASP 6.6.1", "in_general": "The crystal is relaxed with density functional theory in VASP, a plane-wave PAW code, using BEEF-vdW, a nonlocal van der Waals functional that was trained on molecules, solids and surfaces, with spin. DFT starts from a learned potential's guess (PET-MAD or PET-OMat) where that lies near the starting structure, and from the starting structure too where the guess goes far. A few collinear magnetic orders are tried wherever a moment survives, and the relaxation keeps the starting symmetry unless such an order lowers it. All this is at 0 K, for perfectly ordered crystals, without zero-point energy, spin–orbit coupling or a Hubbard U. VASP gives the energies, forces and stresses, and our own optimiser moves the atoms and the cell, with the stress corrected for the finite cutoff.", "caveats": ["Spin–orbit coupling, which is left out, may narrow this gap. In our tests on 266 insulators with bismuth, pooled over methods from PBE and r²SCAN to hybrids and G₀W₀, it took 0.45 eV off the gap in the median, and up to 1.7.", "The real crystal is cubic, with Pb and Bi mixed on one site. This is an ordered model of it."]}, "values": {"volume_Å3_per_atom": 17.76, "density_g_per_cm3": 5.78, "formation_energy_eV_per_atom": -1.986, "band_gap_eV": 2.67, "least_direct_gap_eV": 2.76, "magnetic_order": "none"}, "structure": {"cell": {"a": 11.06, "b": 15.653, "c": 9.556, "beta": 125.32}, "sites": [["Pb", "4a", 0, -0.0003, 0], ["Pb", "4a", 0.0848, 0.4188, 0.341], ["Pb", "4a", 0.0908, 0.2501, 0.6755], ["Bi", "4a", 0.3415, 0.1614, 0.3417], ["V", "4a", 0.2525, 0.3721, 0.0937], ["V", "4a", 0.3151, 0.0625, 0.9656], ["V", "4a", 0.4436, 0.3101, 0.7092], ["O", "4a", 0.0509, 0.1192, 0.1838], ["O", "4a", 0.0704, 0.3461, 0.9202], ["O", "4a", 0.1534, 0.0797, 0.7703], ["O", "4a", 0.257, 0.3303, 0.5706], ["O", "4a", 0.2591, 0.4062, 0.2682], ["O", "4a", 0.2846, 0.0766, 0.1247], ["O", "4a", 0.3122, 0.454, 0.0296], ["O", "4a", 0.3617, 0.2818, 0.1507], ["O", "4a", 0.3809, 0.0417, 0.4836], ["O", "4a", 0.445, 0.1317, 0.9909], ["O", "4a", 0.475, 0.2074, 0.6662], ["O", "4a", 0.4918, 0.3208, 0.9145]], "relaxed_in": "BEEF-vdW", "starting_structure": "a calculated one from the Materials Project", "before_relaxation": {"space_group": "Cc", "cell": {"a": 11.003, "b": 15.57, "c": 9.503, "beta": 125.3}, "sites": [["Pb", "4a", 0, 0.0002, 0], ["Pb", "4a", 0.0864, 0.4191, 0.3472], ["Pb", "4a", 0.0964, 0.2487, 0.6815], ["Bi", "4a", 0.3428, 0.1626, 0.3451], ["V", "4a", 0.2538, 0.3735, 0.096], ["V", "4a", 0.3171, 0.0626, 0.9686], ["V", "4a", 0.4443, 0.3114, 0.7163], ["O", "4a", 0.055, 0.116, 0.1949], ["O", "4a", 0.0702, 0.3467, 0.9161], ["O", "4a", 0.1553, 0.0787, 0.7672], ["O", "4a", 0.2532, 0.3279, 0.5711], ["O", "4a", 0.2575, 0.405, 0.2728], ["O", "4a", 0.2792, 0.0784, 0.1244], ["O", "4a", 0.314, 0.4598, 0.0364], ["O", "4a", 0.3662, 0.2824, 0.1552], ["O", "4a", 0.3874, 0.0427, 0.491], ["O", "4a", 0.4486, 0.1339, 0.9962], ["O", "4a", 0.4806, 0.208, 0.675], ["O", "4a", 0.4862, 0.3248, 0.9222]]}}, "notes_on_the_results": {"notes": ["Relaxed Pb₃BiV₃O₁₂: space group Cc, 38 atoms in the primitive cell, 17.76 Å³ per atom, 5.78 g/cm³", "Neighbours: Pb1 has 6 O at 2.36 to 2.91 Å. Pb2 and Pb3 have 6 O (3 at 2.34 to 2.46 and 3 at 2.76 to 2.90 Å). Bi has 6 O (3 at 2.19 to 2.22 and 3 at 2.65 to 2.73 Å). V1, V2 and V3 have 4 O at 1.70 to 1.76 Å [VO₄ tetrahedron]. O1, O8 and O11 have 1 V at 1.73 to 1.74 Å, 1 Pb at 2.40 to 2.46 Å and 1 Bi at 2.65 to 2.73 Å. O2, O6 and O9 have 1 V at 1.75 to 1.76 Å, 1 Bi at 2.19 to 2.22 Å (V–O–Bi 142 to 144°) and 1 Pb at 2.87 to 2.91 Å. O3, O4, O5, O7, O10 and O12 have 1 V at 1.70 to 1.72 Å and 2 Pb (1 at 2.34 to 2.46 and 1 at 2.71 to 2.90 Å). The shortest Bi–V distance is 3.75 Å and Pb–V 3.78 Å.", "Formation energy: −1.986 eV per atom, from fcc Pb (space group Fm-3m), rhombohedral Bi (space group R-3m), bcc V (space group Im-3m) and O₂ molecules.", "Magnetism: no moments survive from a start with parallel spins.", "Band gap (BEEF-vdW): 2.67 eV, indirect, from the zone-boundary point k = (1, 0, −0.5) to the zone-boundary point k = (0, 1, 0). The least direct gap is 2.76 eV, at a point near k = (0.02, 1, −0.42). Spin–orbit coupling, which is left out, may narrow this gap. In our tests on 266 insulators with bismuth, pooled over methods from PBE and r²SCAN to hybrids and G₀W₀, it took 0.45 eV off the gap in the median, and up to 1.7. Here k is in the reciprocal axes of the conventional cell."]}, "run_times": {"this_calculation": ["The learned potential PET-OMat, first guess at the structure, which DFT may not use (38 atoms): 11 s on 4 vCPUs (AMD EPYC).", "VASP, BEEF-vdW single point, 2 runs (38 atoms): 4.6 min (8 k-points, spin-polarised, light settings) and 13 min (36 k-points) on 32 vCPUs.", "The learned potential PET-OMat, finite-difference Hessian to precondition DFT's relaxation (38 atoms): 20 s on 4 vCPUs (AMD EPYC).", "VASP, BEEF-vdW relaxation (38 atoms, 8 k-points, 3 steps): 12 min on 32 vCPUs (Intel Xeon).", "VASP, BEEF-vdW single point with band energies (38 atoms, 16 k-points, bands at 114 k-points): 62 min on 32 vCPUs (Intel Xeon).", "Together these used 49 vCPU-hours."]}}